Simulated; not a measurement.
{"series": "F atoms in place of O in amorphous In–Ga–Zn oxide (In:Ga:Zn = 1:3:6)", "what_changes": "the site, named by the metals about the O that was taken out", "about": "These values are gathered from the members' own records, and the series may have further members that aren't given here. A pair of members is compared in the methods that have both. The methods disagree on it if two put it in opposite orders, each by more than any stated margin, and it's otherwise too close to tell if one is within that margin. Signs are counted likewise. A percentage is null where the mean size is within the margin. Agreement between methods doesn't show that they're right.", "quantities": [{"quantity": "the level (+1/−1) from the conduction edge, in eV", "methods_and_checks": ["Plane-wave PAW DFT in our DFT code, in periodic amorphous cells of about 72 metal atoms that a learned potential quenched and r²SCAN relaxed. r²SCAN found the structures, and the hybrids are single points there. DD-PBE0 has 1/ε∞ of exact exchange, and HISS is a double range-separated hybrid. Each site is an O that was chosen at random, apart from its cell's others. \"HSE06, relaxed\" is no single point, but has each structure converged again in HSE06. At each charge DFT relaxed starting structures about the site. Where a first round of those gave a form of the wanted sort, with an even number of electrons, a learned potential proposed more. The lowest form of that sort was taken, which needn't be the lowest in the cell. Where hops were searched, it then settled, step by step, into any lower minimum that it reaches with its charge kept, either over less than 0.2 eV or, if that minimum is no hop away, by a way no higher than its lowest hop. The film wasn't annealed about it. At +1 it's the ion F⁻ at the chosen O's site, or within 2.5 Å of it. At −1, r²SCAN searched for a form that traps two further electrons on metals, of which one lies within 4.2 Å of that site or of the ion. Where there is none, or the level (+1/−1) lies over the conduction edge, it's a shallow donor as far as this search shows, and any such trap is at most metastable. Its starts had the ion at or beside its site, so that form and level are for an ion that has had no time to diffuse away. Parting into a neutral vacancy and a distant ion is often lower, and is estimated apart, where both were calculated. That adds the vacancy's formation energy to that of the added ion that is its cell's lowest in r²SCAN, with no interaction or barrier. Charge 0 wasn't searched, since all three traps of one electron that we tested gave it to the band in a larger cell. A formation energy has the Fermi level at the same method's conduction edge, counts F from ½F₂ and O from ½O₂ at rest, and has Kumagai and Oba's correction for a charge's images. A level (q/q′) is the Fermi level at which those charges' lowest forms tie. Unless they say otherwise, levels are counted from the same method's conduction edge in the perfect cell, with its atoms at rest, so a positive one is in the band. The valence edge is that cell's highest filled level, and a level under it means that the holes would rather be in the band. Two charges' forms may lie at different places, and what is calculated from both then includes the energy of that move. A site that has no such form, as one that traps nothing, has no value. At 30 sites of ten such defects in three compositions, r²SCAN's search was repeated with up to twice the starts and other random shakes. Of their 55 forms, 51 kept their energy within 0.05 eV. The other four differed by 0.3 to 0.5 eV (20 to 35% of r²SCAN's mean gap), two each way, so a search can miss a lower form. The two that fell were among the five traps beside F or Cl, so the level (+1/−1) may well be too high, there by 0.15 eV. In cells four times as large, relaxed again in r²SCAN at the lower cutoff and with no new search, 55 formation energies moved by 0.13 eV, and 39 levels by 0.12 (root mean squares; both about 9% of that gap). Those of charged added O, of two holes and of two trapped electrons moved by up to 0.5. At the same structures, 16 r²SCAN levels differed in VASP by 0.04 eV, and 47 formation energies by 0.08 (root mean squares; 3 and 6% of that gap). From each method's conduction edge, 27 two-electron levels of added O, and of N, F or Cl in an O's place, lay on average 0.60 eV higher in r²SCAN than in the RPA with G₀W₀'s edge, and 0.42 higher in HSE06 (20 and 14% of G₀W₀'s gap). DD-PBE0's and HISS's differed from the RPA's by 2 and 4% of it (root mean squares). No energy or level of this defect in an amorphous film was compared with a measurement, so those and their trends with composition are unchecked. In crystals, the enthalpies of making ZnF₂ and GaF₃ from their metals' oxides and F₂, with O₂ given off, were compared with measured ones, at 298 K and with r²SCAN's harmonic modes. HSE06's were 2.5% off (0.05 eV for each F; a root mean square), within our bar of 0.2 eV, r²SCAN's and DD-PBE0's 3%, and HISS's 6%. In crystalline In₂O₃ and ZnO, r²SCAN's search found no form that traps further electrons. That agrees with measured films of In₂O₃ and (Mg,Zn)O, in which F is a shallow donor, though most of their F gives no carrier. HSE06's gap of amorphous InGaZnO₄ is 21% under measured ones, and DD-PBE0's and HISS's are 8 to 9% over."], "members": [{"member": "cell 1, site 139 (InGaZn)", "note": "One of its forms is shallow in r²SCAN.", "HSE06": 0.44, "DD-PBE0": 0.02, "HISS": 0.23, "HSE06, relaxed": 0.39}, {"member": "cell 1, site 88 (Ga2Zn)", "note": "One of its forms is shallow in r²SCAN.", "HSE06": 0.53, "DD-PBE0": 0.1, "HISS": 0.24, "HSE06, relaxed": 0.5}, {"member": "cell 2, site 146 (InGaZn2)", "note": "Its defect led to a lower form of the cell. One of its forms is shallow in r²SCAN.", "r²SCAN": 0.8, "HSE06": 0.57, "DD-PBE0": 0.14, "HISS": 0.3, "HSE06, relaxed": 0.53}, {"member": "cell 2, site 80 (InGaZn2)", "r²SCAN": 0.6, "HSE06": 0.41, "DD-PBE0": 0.0, "HISS": 0.19, "HSE06, relaxed": 0.39}, {"member": "cell 3, site 112 (GaZn3)", "note": "A form of it settled lower while its hops were searched. One of its forms is shallow in r²SCAN.", "HSE06": 1.07, "DD-PBE0": 0.65, "HISS": 0.81, "HSE06, relaxed": 1.05}, {"member": "cell 3, site 120 (GaZn3)", "note": "One of its forms is shallow in r²SCAN.", "HSE06": 0.54, "DD-PBE0": 0.12, "HISS": 0.31}, {"member": "cell 4, site 108 (InGa2Zn)", "note": "Its charges' forms lie 2.5 Å apart.", "HSE06": 0.42, "DD-PBE0": -0.01, "HISS": 0.13, "HSE06, relaxed": 0.4}, {"member": "cell 4, site 70 (GaZn2)", "note": "One of its forms is shallow in r²SCAN.", "HSE06": 0.64, "DD-PBE0": 0.22, "HISS": 0.39, "HSE06, relaxed": 0.57}, {"member": "cell 5, site 106 (GaZn3)", "note": "A form of it settled lower while its hops were searched. One of its forms is shallow in r²SCAN.", "r²SCAN": 0.9, "DD-PBE0": 0.22, "HSE06, relaxed": 0.64}, {"member": "cell 5, site 132 (InGaZn2)", "note": "Its charges' forms lie 3.9 Å apart. A form of it settled lower while its hops were searched.", "r²SCAN": 0.6, "HSE06": 0.4, "DD-PBE0": -0.02, "HISS": 0.13, "HSE06, relaxed": 0.38}, {"member": "cell 6, site 73 (Ga2Zn2)", "note": "One of its forms is shallow in r²SCAN.", "HSE06": 0.43, "DD-PBE0": 0.01, "HISS": 0.18, "HSE06, relaxed": 0.41}, {"member": "cell 6, site 96 (In3Zn)", "r²SCAN": 0.55, "HSE06": 0.3, "DD-PBE0": -0.15, "HISS": -0.02, "HSE06, relaxed": 0.28}, {"member": "cell 7, site 73 (Zn4)", "note": "Its charges' forms lie 2.5 Å apart. One of its forms is shallow in r²SCAN.", "HSE06": 0.39, "DD-PBE0": -0.03, "HISS": 0.18}, {"member": "cell 7, site 91 (Zn4)", "note": "One of its forms is shallow in r²SCAN.", "HSE06": 0.56, "DD-PBE0": 0.15, "HISS": 0.35, "HSE06, relaxed": 0.54}, {"member": "cell 8, site 103 (Ga2Zn)", "r²SCAN": 0.38, "HSE06": 0.17, "DD-PBE0": -0.26, "HISS": -0.09, "HSE06, relaxed": 0.15}, {"member": "cell 8, site 132 (GaZn3)", "note": "Its charges' forms lie 3.2 Å apart. One of its forms is shallow in r²SCAN.", "HSE06": 0.72, "DD-PBE0": 0.28, "HISS": 0.42, "HSE06, relaxed": 0.7}]}, {"quantity": "the formation energy at charge +1, in eV", "methods_and_checks": ["Plane-wave PAW DFT in our DFT code, in periodic amorphous cells of about 72 metal atoms that a learned potential quenched and r²SCAN relaxed. r²SCAN found the structures, and the hybrids are single points there. DD-PBE0 has 1/ε∞ of exact exchange, and HISS is a double range-separated hybrid. Each site is an O that was chosen at random, apart from its cell's others. \"HSE06, relaxed\" is no single point, but has each structure converged again in HSE06. At each charge DFT relaxed starting structures about the site. Where a first round of those gave a form of the wanted sort, with an even number of electrons, a learned potential proposed more. The lowest form of that sort was taken, which needn't be the lowest in the cell. Where hops were searched, it then settled, step by step, into any lower minimum that it reaches with its charge kept, either over less than 0.2 eV or, if that minimum is no hop away, by a way no higher than its lowest hop. The film wasn't annealed about it. At +1 it's the ion F⁻ at the chosen O's site, or within 2.5 Å of it. At −1, r²SCAN searched for a form that traps two further electrons on metals, of which one lies within 4.2 Å of that site or of the ion. Where there is none, or the level (+1/−1) lies over the conduction edge, it's a shallow donor as far as this search shows, and any such trap is at most metastable. Its starts had the ion at or beside its site, so that form and level are for an ion that has had no time to diffuse away. Parting into a neutral vacancy and a distant ion is often lower, and is estimated apart, where both were calculated. That adds the vacancy's formation energy to that of the added ion that is its cell's lowest in r²SCAN, with no interaction or barrier. Charge 0 wasn't searched, since all three traps of one electron that we tested gave it to the band in a larger cell. A formation energy has the Fermi level at the same method's conduction edge, counts F from ½F₂ and O from ½O₂ at rest, and has Kumagai and Oba's correction for a charge's images. A level (q/q′) is the Fermi level at which those charges' lowest forms tie. Unless they say otherwise, levels are counted from the same method's conduction edge in the perfect cell, with its atoms at rest, so a positive one is in the band. The valence edge is that cell's highest filled level, and a level under it means that the holes would rather be in the band. Two charges' forms may lie at different places, and what is calculated from both then includes the energy of that move. A site that has no such form, as one that traps nothing, has no value. At 30 sites of ten such defects in three compositions, r²SCAN's search was repeated with up to twice the starts and other random shakes. Of their 55 forms, 51 kept their energy within 0.05 eV. The other four differed by 0.3 to 0.5 eV (20 to 35% of r²SCAN's mean gap), two each way, so a search can miss a lower form. The two that fell were among the five traps beside F or Cl, so the level (+1/−1) may well be too high, there by 0.15 eV. In cells four times as large, relaxed again in r²SCAN at the lower cutoff and with no new search, 55 formation energies moved by 0.13 eV, and 39 levels by 0.12 (root mean squares; both about 9% of that gap). Those of charged added O, of two holes and of two trapped electrons moved by up to 0.5. At the same structures, 16 r²SCAN levels differed in VASP by 0.04 eV, and 47 formation energies by 0.08 (root mean squares; 3 and 6% of that gap). From each method's conduction edge, 27 two-electron levels of added O, and of N, F or Cl in an O's place, lay on average 0.60 eV higher in r²SCAN than in the RPA with G₀W₀'s edge, and 0.42 higher in HSE06 (20 and 14% of G₀W₀'s gap). DD-PBE0's and HISS's differed from the RPA's by 2 and 4% of it (root mean squares). No energy or level of this defect in an amorphous film was compared with a measurement, so those and their trends with composition are unchecked. In crystals, the enthalpies of making ZnF₂ and GaF₃ from their metals' oxides and F₂, with O₂ given off, were compared with measured ones, at 298 K and with r²SCAN's harmonic modes. HSE06's were 2.5% off (0.05 eV for each F; a root mean square), within our bar of 0.2 eV, r²SCAN's and DD-PBE0's 3%, and HISS's 6%. In crystalline In₂O₃ and ZnO, r²SCAN's search found no form that traps further electrons. That agrees with measured films of In₂O₃ and (Mg,Zn)O, in which F is a shallow donor, though most of their F gives no carrier. HSE06's gap of amorphous InGaZnO₄ is 21% under measured ones, and DD-PBE0's and HISS's are 8 to 9% over."], "members": [{"member": "cell 1, site 139 (InGaZn)", "note": "Its own metals are InGa.", "r²SCAN": -0.81, "HSE06": -0.56, "DD-PBE0": -0.14, "HSE06, relaxed": -0.53}, {"member": "cell 1, site 88 (Ga2Zn)", "r²SCAN": -0.99, "HSE06": -0.78, "DD-PBE0": -0.36, "HSE06, relaxed": -0.75}, {"member": "cell 2, site 146 (InGaZn2)", "note": "Its own metals are Zn3. Its defect led to a lower form of the cell.", "HSE06": -1.09, "HISS": -0.75, "HSE06, relaxed": -1.06}, {"member": "cell 2, site 80 (InGaZn2)", "note": "Its own metals are GaZn2.", "HSE06": -0.46, "DD-PBE0": -0.03, "HISS": -0.14, "HSE06, relaxed": -0.43}, {"member": "cell 3, site 112 (GaZn3)", "note": "Its own metals are Zn4. A form of it settled lower while its hops were searched.", "r²SCAN": -1.28, "HSE06": -0.96, "DD-PBE0": -0.44, "HISS": -0.26}, {"member": "cell 3, site 120 (GaZn3)", "note": "Its own metals are GaZn2.", "r²SCAN": -0.84, "DD-PBE0": -0.15, "HISS": -0.22, "HSE06, relaxed": -0.56}, {"member": "cell 4, site 108 (InGa2Zn)", "note": "Its own metals are InGaZn. ", "r²SCAN": -0.49, "HSE06": -0.2, "DD-PBE0": 0.23, "HISS": 0.07, "HSE06, relaxed": -0.17}, {"member": "cell 4, site 70 (GaZn2)", "r²SCAN": -0.79, "HSE06": -0.48, "DD-PBE0": -0.04, "HISS": -0.09, "HSE06, relaxed": -0.39}, {"member": "cell 5, site 106 (GaZn3)", "note": "Its own metals are GaZn2. A form of it settled lower while its hops were searched.", "r²SCAN": -0.82, "HSE06": -0.55, "DD-PBE0": -0.11, "HISS": -0.17, "HSE06, relaxed": -0.52}, {"member": "cell 5, site 132 (InGaZn2)", "note": "Its own metals are InZn2. A form of it settled lower while its hops were searched.", "r²SCAN": -0.74, "HSE06": -0.52, "DD-PBE0": -0.08, "HISS": -0.15, "HSE06, relaxed": -0.5}, {"member": "cell 6, site 73 (Ga2Zn2)", "note": "Its own metals are GaZn2.", "r²SCAN": -0.52, "HSE06": -0.25, "DD-PBE0": 0.17, "HISS": 0.08, "HSE06, relaxed": -0.23}, {"member": "cell 6, site 96 (In3Zn)", "note": "Its own metals are In3.", "r²SCAN": -1.39, "HSE06": -1.15, "DD-PBE0": -0.72, "HISS": -0.81, "HSE06, relaxed": -1.13}, {"member": "cell 7, site 73 (Zn4)", "note": "Its own metals are Zn3.", "r²SCAN": -0.79, "HSE06": -0.56, "DD-PBE0": -0.16, "HISS": -0.34, "HSE06, relaxed": -0.54}, {"member": "cell 7, site 91 (Zn4)", "note": "Its own metals are Zn3.", "HSE06": -0.6, "DD-PBE0": -0.18, "HISS": -0.31}, {"member": "cell 8, site 103 (Ga2Zn)", "note": "Its own metals are Ga2.", "r²SCAN": -0.21, "HSE06": 0.07, "HISS": 0.42, "HSE06, relaxed": 0.09}, {"member": "cell 8, site 132 (GaZn3)", "note": "Its own metals are Zn3.", "r²SCAN": -0.87, "HSE06": -0.62, "DD-PBE0": -0.18, "HISS": -0.23}]}, {"quantity": "the formation energy at charge −1, in eV", "methods_and_checks": ["Plane-wave PAW DFT in our DFT code, in periodic amorphous cells of about 72 metal atoms that a learned potential quenched and r²SCAN relaxed. r²SCAN found the structures, and the hybrids are single points there. DD-PBE0 has 1/ε∞ of exact exchange, and HISS is a double range-separated hybrid. Each site is an O that was chosen at random, apart from its cell's others. \"HSE06, relaxed\" is no single point, but has each structure converged again in HSE06. At each charge DFT relaxed starting structures about the site. Where a first round of those gave a form of the wanted sort, with an even number of electrons, a learned potential proposed more. The lowest form of that sort was taken, which needn't be the lowest in the cell. Where hops were searched, it then settled, step by step, into any lower minimum that it reaches with its charge kept, either over less than 0.2 eV or, if that minimum is no hop away, by a way no higher than its lowest hop. The film wasn't annealed about it. At +1 it's the ion F⁻ at the chosen O's site, or within 2.5 Å of it. At −1, r²SCAN searched for a form that traps two further electrons on metals, of which one lies within 4.2 Å of that site or of the ion. Where there is none, or the level (+1/−1) lies over the conduction edge, it's a shallow donor as far as this search shows, and any such trap is at most metastable. Its starts had the ion at or beside its site, so that form and level are for an ion that has had no time to diffuse away. Parting into a neutral vacancy and a distant ion is often lower, and is estimated apart, where both were calculated. That adds the vacancy's formation energy to that of the added ion that is its cell's lowest in r²SCAN, with no interaction or barrier. Charge 0 wasn't searched, since all three traps of one electron that we tested gave it to the band in a larger cell. A formation energy has the Fermi level at the same method's conduction edge, counts F from ½F₂ and O from ½O₂ at rest, and has Kumagai and Oba's correction for a charge's images. A level (q/q′) is the Fermi level at which those charges' lowest forms tie. Unless they say otherwise, levels are counted from the same method's conduction edge in the perfect cell, with its atoms at rest, so a positive one is in the band. The valence edge is that cell's highest filled level, and a level under it means that the holes would rather be in the band. Two charges' forms may lie at different places, and what is calculated from both then includes the energy of that move. A site that has no such form, as one that traps nothing, has no value. At 30 sites of ten such defects in three compositions, r²SCAN's search was repeated with up to twice the starts and other random shakes. Of their 55 forms, 51 kept their energy within 0.05 eV. The other four differed by 0.3 to 0.5 eV (20 to 35% of r²SCAN's mean gap), two each way, so a search can miss a lower form. The two that fell were among the five traps beside F or Cl, so the level (+1/−1) may well be too high, there by 0.15 eV. In cells four times as large, relaxed again in r²SCAN at the lower cutoff and with no new search, 55 formation energies moved by 0.13 eV, and 39 levels by 0.12 (root mean squares; both about 9% of that gap). Those of charged added O, of two holes and of two trapped electrons moved by up to 0.5. At the same structures, 16 r²SCAN levels differed in VASP by 0.04 eV, and 47 formation energies by 0.08 (root mean squares; 3 and 6% of that gap). From each method's conduction edge, 27 two-electron levels of added O, and of N, F or Cl in an O's place, lay on average 0.60 eV higher in r²SCAN than in the RPA with G₀W₀'s edge, and 0.42 higher in HSE06 (20 and 14% of G₀W₀'s gap). DD-PBE0's and HISS's differed from the RPA's by 2 and 4% of it (root mean squares). No energy or level of this defect in an amorphous film was compared with a measurement, so those and their trends with composition are unchecked. In crystals, the enthalpies of making ZnF₂ and GaF₃ from their metals' oxides and F₂, with O₂ given off, were compared with measured ones, at 298 K and with r²SCAN's harmonic modes. HSE06's were 2.5% off (0.05 eV for each F; a root mean square), within our bar of 0.2 eV, r²SCAN's and DD-PBE0's 3%, and HISS's 6%. In crystalline In₂O₃ and ZnO, r²SCAN's search found no form that traps further electrons. That agrees with measured films of In₂O₃ and (Mg,Zn)O, in which F is a shallow donor, though most of their F gives no carrier. HSE06's gap of amorphous InGaZnO₄ is 21% under measured ones, and DD-PBE0's and HISS's are 8 to 9% over."], "members": [{"member": "cell 1, site 139 (InGaZn)", "note": "Its own metals are Ga. One of its forms is shallow in r²SCAN.", "HSE06": 0.31, "DD-PBE0": -0.1, "HISS": 0.16, "HSE06, relaxed": 0.26}, {"member": "cell 1, site 88 (Ga2Zn)", "note": "One of its forms is shallow in r²SCAN.", "HSE06": 0.28, "DD-PBE0": -0.17, "HISS": -0.04, "HSE06, relaxed": 0.25}, {"member": "cell 2, site 146 (InGaZn2)", "note": "Its own metals are Zn3. Its defect led to a lower form of the cell. One of its forms is shallow in r²SCAN.", "HSE06": 0.04, "DD-PBE0": -0.38, "HISS": -0.16, "HSE06, relaxed": 0.0}, {"member": "cell 2, site 80 (InGaZn2)", "note": "Its own metals are InGaZn.", "HSE06": 0.36, "DD-PBE0": -0.04, "HISS": 0.24, "HSE06, relaxed": 0.34}, {"member": "cell 3, site 112 (GaZn3)", "note": "Its own metals are Zn3. One of its forms is shallow in r²SCAN.", "HSE06": 1.18, "DD-PBE0": 0.86, "HISS": 1.36, "HSE06, relaxed": 1.15}, {"member": "cell 3, site 120 (GaZn3)", "note": "Its own metals are GaZn2. One of its forms is shallow in r²SCAN.", "HSE06": 0.49, "DD-PBE0": 0.09, "HISS": 0.4, "HSE06, relaxed": 0.46}, {"member": "cell 4, site 108 (InGa2Zn)", "note": "Its own metals are GaZn. ", "r²SCAN": 0.89, "DD-PBE0": 0.2, "HISS": 0.33}, {"member": "cell 4, site 70 (GaZn2)", "note": "One of its forms is shallow in r²SCAN.", "HSE06": 0.8, "DD-PBE0": 0.41, "HSE06, relaxed": 0.75}, {"member": "cell 5, site 106 (GaZn3)", "note": "Its own metals are GaZn2. One of its forms is shallow in r²SCAN.", "HSE06": 0.78, "DD-PBE0": 0.32, "HISS": 0.41, "HSE06, relaxed": 0.75}, {"member": "cell 5, site 132 (InGaZn2)", "note": "Its own metals are Zn3.", "r²SCAN": 0.46, "DD-PBE0": -0.13, "HISS": 0.11, "HSE06, relaxed": 0.26}, {"member": "cell 6, site 73 (Ga2Zn2)", "note": "Its own metals are GaZn. One of its forms is shallow in r²SCAN.", "HSE06": 0.61, "DD-PBE0": 0.2, "HISS": 0.43}, {"member": "cell 6, site 96 (In3Zn)", "r²SCAN": -0.28, "HSE06": -0.56, "HISS": -0.86}, {"member": "cell 7, site 73 (Zn4)", "note": "Its own metals are InZn2. One of its forms is shallow in r²SCAN.", "HSE06": 0.22, "DD-PBE0": -0.21, "HISS": 0.03, "HSE06, relaxed": 0.19}, {"member": "cell 7, site 91 (Zn4)", "note": "Its own metals are Zn2. One of its forms is shallow in r²SCAN.", "HSE06": 0.52, "DD-PBE0": 0.11, "HISS": 0.39, "HSE06, relaxed": 0.49}, {"member": "cell 8, site 103 (Ga2Zn)", "note": "Its own metals are GaZn.", "r²SCAN": 0.55, "HSE06": 0.4, "DD-PBE0": -0.02, "HISS": 0.24, "HSE06, relaxed": 0.38}, {"member": "cell 8, site 132 (GaZn3)", "note": "Its own metals are Zn2. One of its forms is shallow in r²SCAN.", "HSE06": 0.83, "DD-PBE0": 0.38, "HISS": 0.61, "HSE06, relaxed": 0.8}]}, {"quantity": "the Fermi level at which the ion at charge +1 would take two electrons and part into a neutral vacancy and a distant ion, from the conduction edge, in eV", "methods_and_checks": ["Plane-wave PAW DFT in our DFT code, in periodic amorphous cells of about 72 metal atoms that a learned potential quenched and r²SCAN relaxed. r²SCAN found the structures, and the hybrids are single points there. DD-PBE0 has 1/ε∞ of exact exchange, and HISS is a double range-separated hybrid. Each site is an O that was chosen at random, apart from its cell's others. \"HSE06, relaxed\" is no single point, but has each structure converged again in HSE06. At each charge DFT relaxed starting structures about the site. Where a first round of those gave a form of the wanted sort, with an even number of electrons, a learned potential proposed more. The lowest form of that sort was taken, which needn't be the lowest in the cell. Where hops were searched, it then settled, step by step, into any lower minimum that it reaches with its charge kept, either over less than 0.2 eV or, if that minimum is no hop away, by a way no higher than its lowest hop. The film wasn't annealed about it. At +1 it's the ion F⁻ at the chosen O's site, or within 2.5 Å of it. At −1, r²SCAN searched for a form that traps two further electrons on metals, of which one lies within 4.2 Å of that site or of the ion. Where there is none, or the level (+1/−1) lies over the conduction edge, it's a shallow donor as far as this search shows, and any such trap is at most metastable. Its starts had the ion at or beside its site, so that form and level are for an ion that has had no time to diffuse away. Parting into a neutral vacancy and a distant ion is often lower, and is estimated apart, where both were calculated. That adds the vacancy's formation energy to that of the added ion that is its cell's lowest in r²SCAN, with no interaction or barrier. Charge 0 wasn't searched, since all three traps of one electron that we tested gave it to the band in a larger cell. A formation energy has the Fermi level at the same method's conduction edge, counts F from ½F₂ and O from ½O₂ at rest, and has Kumagai and Oba's correction for a charge's images. A level (q/q′) is the Fermi level at which those charges' lowest forms tie. Unless they say otherwise, levels are counted from the same method's conduction edge in the perfect cell, with its atoms at rest, so a positive one is in the band. The valence edge is that cell's highest filled level, and a level under it means that the holes would rather be in the band. Two charges' forms may lie at different places, and what is calculated from both then includes the energy of that move. A site that has no such form, as one that traps nothing, has no value. At 30 sites of ten such defects in three compositions, r²SCAN's search was repeated with up to twice the starts and other random shakes. Of their 55 forms, 51 kept their energy within 0.05 eV. The other four differed by 0.3 to 0.5 eV (20 to 35% of r²SCAN's mean gap), two each way, so a search can miss a lower form. The two that fell were among the five traps beside F or Cl, so the level (+1/−1) may well be too high, there by 0.15 eV. In cells four times as large, relaxed again in r²SCAN at the lower cutoff and with no new search, 55 formation energies moved by 0.13 eV, and 39 levels by 0.12 (root mean squares; both about 9% of that gap). Those of charged added O, of two holes and of two trapped electrons moved by up to 0.5. At the same structures, 16 r²SCAN levels differed in VASP by 0.04 eV, and 47 formation energies by 0.08 (root mean squares; 3 and 6% of that gap). From each method's conduction edge, 27 two-electron levels of added O, and of N, F or Cl in an O's place, lay on average 0.60 eV higher in r²SCAN than in the RPA with G₀W₀'s edge, and 0.42 higher in HSE06 (20 and 14% of G₀W₀'s gap). DD-PBE0's and HISS's differed from the RPA's by 2 and 4% of it (root mean squares). No energy or level of this defect in an amorphous film was compared with a measurement, so those and their trends with composition are unchecked. In crystals, the enthalpies of making ZnF₂ and GaF₃ from their metals' oxides and F₂, with O₂ given off, were compared with measured ones, at 298 K and with r²SCAN's harmonic modes. HSE06's were 2.5% off (0.05 eV for each F; a root mean square), within our bar of 0.2 eV, r²SCAN's and DD-PBE0's 3%, and HISS's 6%. In crystalline In₂O₃ and ZnO, r²SCAN's search found no form that traps further electrons. That agrees with measured films of In₂O₃ and (Mg,Zn)O, in which F is a shallow donor, though most of their F gives no carrier. HSE06's gap of amorphous InGaZnO₄ is 21% under measured ones, and DD-PBE0's and HISS's are 8 to 9% over."], "members": [{"member": "cell 1, site 139 (InGaZn)", "r²SCAN": 0.26, "HSE06": 0.07, "DD-PBE0": -0.35, "HISS": -0.17, "HSE06, relaxed": 0.05}, {"member": "cell 1, site 88 (Ga2Zn)", "r²SCAN": 0.15, "HSE06": -0.05, "DD-PBE0": -0.49, "HISS": -0.38, "HSE06, relaxed": -0.08}, {"member": "cell 2, site 80 (InGaZn2)", "DD-PBE0": -0.06, "HISS": 0.11, "HSE06, relaxed": 0.34}, {"member": "cell 3, site 112 (GaZn3)", "note": "A form of it settled lower while its hops were searched.", "r²SCAN": 0.86, "DD-PBE0": 0.21, "HISS": 0.3}, {"member": "cell 3, site 120 (GaZn3)", "DD-PBE0": 0.05, "HISS": 0.23, "HSE06, relaxed": 0.44}, {"member": "cell 4, site 70 (GaZn2)", "r²SCAN": 0.18, "HSE06": -0.09, "DD-PBE0": -0.54, "HISS": -0.46, "HSE06, relaxed": -0.12}, {"member": "cell 5, site 106 (GaZn3)", "note": "A form of it settled lower while its hops were searched.", "DD-PBE0": -0.06, "HISS": 0.05, "HSE06, relaxed": 0.34}, {"member": "cell 5, site 132 (InGaZn2)", "note": "A form of it settled lower while its hops were searched.", "r²SCAN": 0.62, "HSE06": 0.42, "DD-PBE0": -0.01, "HISS": 0.14, "HSE06, relaxed": 0.39}, {"member": "cell 6, site 73 (Ga2Zn2)", "r²SCAN": 0.62, "HSE06": 0.39, "DD-PBE0": -0.04, "HISS": 0.12}, {"member": "cell 6, site 96 (In3Zn)", "note": "The bare vacancy is shallow in r²SCAN.", "r²SCAN": 0.65, "HSE06": 0.41, "DD-PBE0": -0.01, "HISS": 0.14, "HSE06, relaxed": 0.39}, {"member": "cell 7, site 73 (Zn4)", "HSE06": 0.52, "DD-PBE0": 0.1, "HISS": 0.34, "HSE06, relaxed": 0.5}, {"member": "cell 7, site 91 (Zn4)", "HSE06": 0.49, "DD-PBE0": 0.06, "HISS": 0.25}, {"member": "cell 8, site 103 (Ga2Zn)", "r²SCAN": 0.18, "HSE06": -0.03, "HISS": -0.32, "HSE06, relaxed": -0.05}, {"member": "cell 8, site 132 (GaZn3)", "HSE06": 0.48, "DD-PBE0": 0.06, "HISS": 0.22, "HSE06, relaxed": 0.46}]}, {"quantity": "the energy of filling the same site's vacancy from ½F₂, from charge 0 to +1, with electrons at the conduction edge, in eV", "methods_and_checks": ["Plane-wave PAW DFT in our DFT code, in periodic amorphous cells of about 72 metal atoms that a learned potential quenched and r²SCAN relaxed. r²SCAN found the structures, and the hybrids are single points there. DD-PBE0 has 1/ε∞ of exact exchange, and HISS is a double range-separated hybrid. Each site is an O that was chosen at random, apart from its cell's others. \"HSE06, relaxed\" is no single point, but has each structure converged again in HSE06. At each charge DFT relaxed starting structures about the site. Where a first round of those gave a form of the wanted sort, with an even number of electrons, a learned potential proposed more. The lowest form of that sort was taken, which needn't be the lowest in the cell. Where hops were searched, it then settled, step by step, into any lower minimum that it reaches with its charge kept, either over less than 0.2 eV or, if that minimum is no hop away, by a way no higher than its lowest hop. The film wasn't annealed about it. At +1 it's the ion F⁻ at the chosen O's site, or within 2.5 Å of it. At −1, r²SCAN searched for a form that traps two further electrons on metals, of which one lies within 4.2 Å of that site or of the ion. Where there is none, or the level (+1/−1) lies over the conduction edge, it's a shallow donor as far as this search shows, and any such trap is at most metastable. Its starts had the ion at or beside its site, so that form and level are for an ion that has had no time to diffuse away. Parting into a neutral vacancy and a distant ion is often lower, and is estimated apart, where both were calculated. That adds the vacancy's formation energy to that of the added ion that is its cell's lowest in r²SCAN, with no interaction or barrier. Charge 0 wasn't searched, since all three traps of one electron that we tested gave it to the band in a larger cell. A formation energy has the Fermi level at the same method's conduction edge, counts F from ½F₂ and O from ½O₂ at rest, and has Kumagai and Oba's correction for a charge's images. A level (q/q′) is the Fermi level at which those charges' lowest forms tie. Unless they say otherwise, levels are counted from the same method's conduction edge in the perfect cell, with its atoms at rest, so a positive one is in the band. The valence edge is that cell's highest filled level, and a level under it means that the holes would rather be in the band. Two charges' forms may lie at different places, and what is calculated from both then includes the energy of that move. A site that has no such form, as one that traps nothing, has no value. At 30 sites of ten such defects in three compositions, r²SCAN's search was repeated with up to twice the starts and other random shakes. Of their 55 forms, 51 kept their energy within 0.05 eV. The other four differed by 0.3 to 0.5 eV (20 to 35% of r²SCAN's mean gap), two each way, so a search can miss a lower form. The two that fell were among the five traps beside F or Cl, so the level (+1/−1) may well be too high, there by 0.15 eV. In cells four times as large, relaxed again in r²SCAN at the lower cutoff and with no new search, 55 formation energies moved by 0.13 eV, and 39 levels by 0.12 (root mean squares; both about 9% of that gap). Those of charged added O, of two holes and of two trapped electrons moved by up to 0.5. At the same structures, 16 r²SCAN levels differed in VASP by 0.04 eV, and 47 formation energies by 0.08 (root mean squares; 3 and 6% of that gap). From each method's conduction edge, 27 two-electron levels of added O, and of N, F or Cl in an O's place, lay on average 0.60 eV higher in r²SCAN than in the RPA with G₀W₀'s edge, and 0.42 higher in HSE06 (20 and 14% of G₀W₀'s gap). DD-PBE0's and HISS's differed from the RPA's by 2 and 4% of it (root mean squares). No energy or level of this defect in an amorphous film was compared with a measurement, so those and their trends with composition are unchecked. In crystals, the enthalpies of making ZnF₂ and GaF₃ from their metals' oxides and F₂, with O₂ given off, were compared with measured ones, at 298 K and with r²SCAN's harmonic modes. HSE06's were 2.5% off (0.05 eV for each F; a root mean square), within our bar of 0.2 eV, r²SCAN's and DD-PBE0's 3%, and HISS's 6%. In crystalline In₂O₃ and ZnO, r²SCAN's search found no form that traps further electrons. That agrees with measured films of In₂O₃ and (Mg,Zn)O, in which F is a shallow donor, though most of their F gives no carrier. HSE06's gap of amorphous InGaZnO₄ is 21% under measured ones, and DD-PBE0's and HISS's are 8 to 9% over."], "members": [{"member": "cell 1, site 139 (InGaZn)", "r²SCAN": -4.77, "HSE06": -4.39, "DD-PBE0": -4.06, "HISS": -4.57, "HSE06, relaxed": -4.36}, {"member": "cell 1, site 88 (Ga2Zn)", "r²SCAN": -4.53, "HSE06": -4.14, "DD-PBE0": -3.77, "HISS": -4.15, "HSE06, relaxed": -4.1}, {"member": "cell 2, site 80 (InGaZn2)", "r²SCAN": -4.56, "HSE06": -4.14, "DD-PBE0": -3.79, "HISS": -4.25, "HSE06, relaxed": -4.11}, {"member": "cell 3, site 112 (GaZn3)", "r²SCAN": -5.24, "HSE06": -4.85, "DD-PBE0": -4.46, "HISS": -4.72, "HSE06, relaxed": -4.81}, {"member": "cell 3, site 120 (GaZn3)", "r²SCAN": -4.89, "HSE06": -4.48, "DD-PBE0": -4.14, "HISS": -4.59, "HSE06, relaxed": -4.44}, {"member": "cell 4, site 70 (GaZn2)", "r²SCAN": -3.99, "HSE06": -3.56, "DD-PBE0": -3.17, "HISS": -3.49, "HSE06, relaxed": -3.5}, {"member": "cell 5, site 106 (GaZn3)", "r²SCAN": -4.45, "HSE06": -4.01, "DD-PBE0": -3.66, "HISS": -4.04, "HSE06, relaxed": -3.98}, {"member": "cell 5, site 132 (InGaZn2)", "r²SCAN": -4.52, "HSE06": -4.11, "DD-PBE0": -3.77, "HISS": -4.23, "HSE06, relaxed": -4.09}, {"member": "cell 6, site 73 (Ga2Zn2)", "r²SCAN": -4.7, "HSE06": -4.25, "DD-PBE0": -3.91, "HISS": -4.38, "HSE06, relaxed": -4.23}, {"member": "cell 6, site 96 (In3Zn)", "note": "The bare vacancy is shallow in r²SCAN.", "r²SCAN": -4.77, "HSE06": -4.3, "DD-PBE0": -3.96, "HISS": -4.43, "HSE06, relaxed": -4.27}, {"member": "cell 7, site 73 (Zn4)", "r²SCAN": -4.63, "HSE06": -4.26, "DD-PBE0": -3.94, "HISS": -4.51, "HSE06, relaxed": -4.23}, {"member": "cell 7, site 91 (Zn4)", "r²SCAN": -4.58, "HSE06": -4.21, "DD-PBE0": -3.87, "HISS": -4.33, "HSE06, relaxed": -4.18}, {"member": "cell 8, site 103 (Ga2Zn)", "r²SCAN": -3.97, "HSE06": -3.56, "DD-PBE0": -3.2, "HISS": -3.62, "HSE06, relaxed": -3.54}, {"member": "cell 8, site 132 (GaZn3)", "r²SCAN": -4.98, "HSE06": -4.58, "DD-PBE0": -4.25, "HISS": -4.7, "HSE06, relaxed": -4.55}], "agreement": {"margin": 0.05, "all methods": {"on_each_member's_sign": {"agree": 14, "disagree": 0}, "on_each_pair's_order": {"agree": 77, "disagree": 2, "too_close_to_tell": 12}}, "HSE06 against r²SCAN": {"on_each_member's_sign": {"agree": 14, "disagree": 0}, "on_each_pair's_order": {"agree": 79, "disagree": 0, "too_close_to_tell": 12}, "mean_difference": 0.41, "mean_absolute_difference_as_percent_of_the_mean_size": 8.9, "mean_absolute_difference_in_changes_between_members_as_percent_of_their_mean_size": 9.1}, "DD-PBE0 against r²SCAN": {"on_each_member's_sign": {"agree": 14, "disagree": 0}, "on_each_pair's_order": {"agree": 79, "disagree": 0, "too_close_to_tell": 12}, "mean_difference": 0.759, "mean_absolute_difference_as_percent_of_the_mean_size": 16.5, "mean_absolute_difference_in_changes_between_members_as_percent_of_their_mean_size": 11.9}, "HISS against r²SCAN": {"on_each_member's_sign": {"agree": 14, "disagree": 0}, "on_each_pair's_order": {"agree": 77, "disagree": 2, "too_close_to_tell": 12}, "mean_difference": 0.326, "mean_absolute_difference_as_percent_of_the_mean_size": 7.1, "mean_absolute_difference_in_changes_between_members_as_percent_of_their_mean_size": 31.8}, "HSE06, relaxed against r²SCAN": {"on_each_member's_sign": {"agree": 14, "disagree": 0}, "on_each_pair's_order": {"agree": 79, "disagree": 0, "too_close_to_tell": 12}, "mean_difference": 0.442, "mean_absolute_difference_as_percent_of_the_mean_size": 9.6, "mean_absolute_difference_in_changes_between_members_as_percent_of_their_mean_size": 9.4}}}, {"quantity": "the energy of filling the same site's vacancy from ½F₂, from charge +2 to +1, with electrons at the conduction edge, in eV", "methods_and_checks": ["Plane-wave PAW DFT in our DFT code, in periodic amorphous cells of about 72 metal atoms that a learned potential quenched and r²SCAN relaxed. r²SCAN found the structures, and the hybrids are single points there. DD-PBE0 has 1/ε∞ of exact exchange, and HISS is a double range-separated hybrid. Each site is an O that was chosen at random, apart from its cell's others. \"HSE06, relaxed\" is no single point, but has each structure converged again in HSE06. At each charge DFT relaxed starting structures about the site. Where a first round of those gave a form of the wanted sort, with an even number of electrons, a learned potential proposed more. The lowest form of that sort was taken, which needn't be the lowest in the cell. Where hops were searched, it then settled, step by step, into any lower minimum that it reaches with its charge kept, either over less than 0.2 eV or, if that minimum is no hop away, by a way no higher than its lowest hop. The film wasn't annealed about it. At +1 it's the ion F⁻ at the chosen O's site, or within 2.5 Å of it. At −1, r²SCAN searched for a form that traps two further electrons on metals, of which one lies within 4.2 Å of that site or of the ion. Where there is none, or the level (+1/−1) lies over the conduction edge, it's a shallow donor as far as this search shows, and any such trap is at most metastable. Its starts had the ion at or beside its site, so that form and level are for an ion that has had no time to diffuse away. Parting into a neutral vacancy and a distant ion is often lower, and is estimated apart, where both were calculated. That adds the vacancy's formation energy to that of the added ion that is its cell's lowest in r²SCAN, with no interaction or barrier. Charge 0 wasn't searched, since all three traps of one electron that we tested gave it to the band in a larger cell. A formation energy has the Fermi level at the same method's conduction edge, counts F from ½F₂ and O from ½O₂ at rest, and has Kumagai and Oba's correction for a charge's images. A level (q/q′) is the Fermi level at which those charges' lowest forms tie. Unless they say otherwise, levels are counted from the same method's conduction edge in the perfect cell, with its atoms at rest, so a positive one is in the band. The valence edge is that cell's highest filled level, and a level under it means that the holes would rather be in the band. Two charges' forms may lie at different places, and what is calculated from both then includes the energy of that move. A site that has no such form, as one that traps nothing, has no value. At 30 sites of ten such defects in three compositions, r²SCAN's search was repeated with up to twice the starts and other random shakes. Of their 55 forms, 51 kept their energy within 0.05 eV. The other four differed by 0.3 to 0.5 eV (20 to 35% of r²SCAN's mean gap), two each way, so a search can miss a lower form. The two that fell were among the five traps beside F or Cl, so the level (+1/−1) may well be too high, there by 0.15 eV. In cells four times as large, relaxed again in r²SCAN at the lower cutoff and with no new search, 55 formation energies moved by 0.13 eV, and 39 levels by 0.12 (root mean squares; both about 9% of that gap). Those of charged added O, of two holes and of two trapped electrons moved by up to 0.5. At the same structures, 16 r²SCAN levels differed in VASP by 0.04 eV, and 47 formation energies by 0.08 (root mean squares; 3 and 6% of that gap). From each method's conduction edge, 27 two-electron levels of added O, and of N, F or Cl in an O's place, lay on average 0.60 eV higher in r²SCAN than in the RPA with G₀W₀'s edge, and 0.42 higher in HSE06 (20 and 14% of G₀W₀'s gap). DD-PBE0's and HISS's differed from the RPA's by 2 and 4% of it (root mean squares). No energy or level of this defect in an amorphous film was compared with a measurement, so those and their trends with composition are unchecked. In crystals, the enthalpies of making ZnF₂ and GaF₃ from their metals' oxides and F₂, with O₂ given off, were compared with measured ones, at 298 K and with r²SCAN's harmonic modes. HSE06's were 2.5% off (0.05 eV for each F; a root mean square), within our bar of 0.2 eV, r²SCAN's and DD-PBE0's 3%, and HISS's 6%. In crystalline In₂O₃ and ZnO, r²SCAN's search found no form that traps further electrons. That agrees with measured films of In₂O₃ and (Mg,Zn)O, in which F is a shallow donor, though most of their F gives no carrier. HSE06's gap of amorphous InGaZnO₄ is 21% under measured ones, and DD-PBE0's and HISS's are 8 to 9% over."], "members": [{"member": "cell 1, site 139 (InGaZn)", "r²SCAN": -4.39, "HSE06": -4.36, "DD-PBE0": -4.84, "HISS": -4.89, "HSE06, relaxed": -4.37}, {"member": "cell 1, site 88 (Ga2Zn)", "r²SCAN": -4.69, "HSE06": -4.77, "DD-PBE0": -5.3, "HISS": -5.43, "HSE06, relaxed": -4.79}, {"member": "cell 2, site 80 (InGaZn2)", "r²SCAN": -4.14, "HSE06": -4.13, "DD-PBE0": -4.64, "HISS": -4.77, "HSE06, relaxed": -4.14}, {"member": "cell 3, site 112 (GaZn3)", "r²SCAN": -4.61, "HSE06": -4.64, "DD-PBE0": -5.11, "HISS": -5.1, "HSE06, relaxed": -4.66}, {"member": "cell 3, site 120 (GaZn3)", "r²SCAN": -4.6, "HSE06": -4.65, "DD-PBE0": -5.17, "HISS": -5.3, "HSE06, relaxed": -4.67}, {"member": "cell 4, site 70 (GaZn2)", "r²SCAN": -4.54, "HSE06": -4.59, "DD-PBE0": -5.13, "HISS": -5.33, "HSE06, relaxed": -4.65}, {"member": "cell 5, site 106 (GaZn3)", "r²SCAN": -4.54, "HSE06": -4.56, "DD-PBE0": -5.07, "HISS": -5.17, "HSE06, relaxed": -4.57}, {"member": "cell 6, site 73 (Ga2Zn2)", "r²SCAN": -4.2, "HSE06": -4.29, "DD-PBE0": -4.83, "HISS": -4.98, "HSE06, relaxed": -4.32}, {"member": "cell 6, site 96 (In3Zn)", "r²SCAN": -4.35, "HSE06": -4.33, "DD-PBE0": -4.79, "HISS": -4.74, "HSE06, relaxed": -4.35}, {"member": "cell 7, site 73 (Zn4)", "r²SCAN": -4.65, "HSE06": -4.85, "DD-PBE0": -5.38, "HISS": -5.57, "HSE06, relaxed": -4.85}, {"member": "cell 7, site 91 (Zn4)", "r²SCAN": -5.19, "HSE06": -5.36, "DD-PBE0": -5.89, "HISS": -6.12, "HSE06, relaxed": -5.38}, {"member": "cell 8, site 103 (Ga2Zn)", "r²SCAN": -4.78, "HSE06": -4.96, "DD-PBE0": -5.53, "HISS": -5.89, "HSE06, relaxed": -4.96}, {"member": "cell 8, site 132 (GaZn3)", "r²SCAN": -4.61, "HSE06": -4.68, "DD-PBE0": -5.22, "HISS": -5.42, "HSE06, relaxed": -4.69}], "agreement": {"margin": 0.05, "all methods": {"on_each_member's_sign": {"agree": 13, "disagree": 0}, "on_each_pair's_order": {"agree": 61, "disagree": 4, "too_close_to_tell": 13}}, "HSE06 against r²SCAN": {"on_each_member's_sign": {"agree": 13, "disagree": 0}, "on_each_pair's_order": {"agree": 67, "disagree": 0, "too_close_to_tell": 11}, "mean_difference": -0.0677, "mean_absolute_difference_as_percent_of_the_mean_size": 1.7, "mean_absolute_difference_in_changes_between_members_as_percent_of_their_mean_size": 29.7}, "DD-PBE0 against r²SCAN": {"on_each_member's_sign": {"agree": 13, "disagree": 0}, "on_each_pair's_order": {"agree": 64, "disagree": 0, "too_close_to_tell": 14}, "mean_difference": -0.585, "mean_absolute_difference_as_percent_of_the_mean_size": 12.8, "mean_absolute_difference_in_changes_between_members_as_percent_of_their_mean_size": 40.3}, "HISS against r²SCAN": {"on_each_member's_sign": {"agree": 13, "disagree": 0}, "on_each_pair's_order": {"agree": 62, "disagree": 4, "too_close_to_tell": 12}, "mean_difference": -0.725, "mean_absolute_difference_as_percent_of_the_mean_size": 15.9, "mean_absolute_difference_in_changes_between_members_as_percent_of_their_mean_size": 79.1}, "HSE06, relaxed against r²SCAN": {"on_each_member's_sign": {"agree": 13, "disagree": 0}, "on_each_pair's_order": {"agree": 64, "disagree": 0, "too_close_to_tell": 14}, "mean_difference": -0.0854, "mean_absolute_difference_as_percent_of_the_mean_size": 1.9, "mean_absolute_difference_in_changes_between_members_as_percent_of_their_mean_size": 29.5}}}, {"quantity": "the barrier of the lowest hop found at charge +1 (F moves to another place), in eV", "methods_and_checks": ["Plane-wave PAW DFT in our DFT code, in periodic amorphous cells of about 72 metal atoms that a learned potential quenched and r²SCAN relaxed. r²SCAN found the structures, and the hybrids are single points there. DD-PBE0 has 1/ε∞ of exact exchange, and HISS is a double range-separated hybrid. Each site is an O that was chosen at random, apart from its cell's others. \"HSE06, relaxed\" is no single point, but has each structure converged again in HSE06. At each charge DFT relaxed starting structures about the site. Where a first round of those gave a form of the wanted sort, with an even number of electrons, a learned potential proposed more. The lowest form of that sort was taken, which needn't be the lowest in the cell. Where hops were searched, it then settled, step by step, into any lower minimum that it reaches with its charge kept, either over less than 0.2 eV or, if that minimum is no hop away, by a way no higher than its lowest hop. The film wasn't annealed about it. At +1 it's the ion F⁻ at the chosen O's site, or within 2.5 Å of it. At −1, r²SCAN searched for a form that traps two further electrons on metals, of which one lies within 4.2 Å of that site or of the ion. Where there is none, or the level (+1/−1) lies over the conduction edge, it's a shallow donor as far as this search shows, and any such trap is at most metastable. Its starts had the ion at or beside its site, so that form and level are for an ion that has had no time to diffuse away. Parting into a neutral vacancy and a distant ion is often lower, and is estimated apart, where both were calculated. That adds the vacancy's formation energy to that of the added ion that is its cell's lowest in r²SCAN, with no interaction or barrier. Charge 0 wasn't searched, since all three traps of one electron that we tested gave it to the band in a larger cell. A hop moves the defect by over 1.5 Å, or changes which anions are bonded to each other. It keeps its charge all the way, and in r²SCAN has a barrier back of at least 0.15 eV. Ways on which the charge leaves for a band weren't aimed at, and don't count. A move of under 2.5 Å counts only if the ion both loses a metal and gains one. Changing places with an O was hardly searched. A hop may only cross the void that it's in, and leaving that can take several times as much, so the lowest doesn't show how mobile it is. Its hops were aimed at places between the film's atoms. Most leave its own site vacant, though an O may move in. Those by way of a second vacancy, which may be far lower, weren't searched. A hop's barrier is r²SCAN's highest saddle over the start, with no zero-point energy or correction for images. Where it has several, those within 0.1 eV of that one were tested too, and some lower ones, as where its prefactor is large. Its rate adds the waiting time over any of them that lengthens the wait by a quarter or more in some method. An untested one may still be the slowest. A rate is along that one way, and counts no time in any minimum but the start. A hop's end may fall further. A single hop may be undone, so these aren't the activation energies of diffusion. A hop is a site's lowest of its sort in r²SCAN, even where the defect would sooner ionise. A site has no value where none of that sort was converged, and may have none where its search suggests a lower one, so those that have one needn't be typical. Nor has it one in a method in which the hop is shallow, with a filled level at its start or a counted saddle over the conduction edge or within 0.3 eV of it. Of a site's hops that end with the same sort of bonds among anions, only the lowest counts, and none does where a lower way was left unjoined. At 14 sites of seven such defects in two compositions, r²SCAN's search was repeated with about twice the starts and paths. Two, of F and Cl in an O's place, found lower starts and hadn't ended. Of the others' 14 lowest barriers, eight stayed within 0.05 eV, and six fell, by 3 to 23%, so a lower hop is often missed. Converged again in cells four times as large, in r²SCAN at the lower cutoff, 13 barriers moved by 0.06 eV (root mean square; 4% of their mean), and one of them by about 20%. Another, which moves 26 atoms, didn't converge there. At the same structures, 94 r²SCAN barriers, none of them O₂'s, differed in VASP by 0.05 eV (root mean square; 4% of their mean), and the oxide ion's by 9%. Against the RPA at the same structures, 131 barriers of F, Cl, N₂ and the oxide ion differed by 8% in r²SCAN, 4% in HSE06, 5% in DD-PBE0 and 14% in HISS (root mean squares, over their mean of 1.3 eV). These defects' prefactors weren't tested, and nor was the harmonic approximation. We know of no measured barrier or rate that is surely this defect's, so these values are unchecked."], "members": [{"member": "cell 1, site 139 (InGaZn)", "note": "Its own metals are InGa.", "r²SCAN": 1.27, "HSE06": 1.37, "DD-PBE0": 1.39, "HISS": 1.52, "HSE06, relaxed": 1.38}, {"member": "cell 1, site 88 (Ga2Zn)", "HSE06": 0.48, "DD-PBE0": 0.48, "HISS": 0.4, "HSE06, relaxed": 0.48}, {"member": "cell 2, site 146 (InGaZn2)", "note": "Its own metals are Zn3. Its defect led to a lower form of the cell.", "r²SCAN": 0.52, "DD-PBE0": 0.49, "HISS": 0.41, "HSE06, relaxed": 0.5}, {"member": "cell 2, site 80 (InGaZn2)", "note": "Its own metals are InZn2.", "r²SCAN": 1.2, "HSE06": 1.28, "HSE06, relaxed": 1.28}, {"member": "cell 3, site 112 (GaZn3)", "note": "Its own metals are Zn4. It starts from a lower form than the first search's, into which it settled.", "r²SCAN": 1.4, "HSE06": 1.46, "DD-PBE0": 1.46, "HISS": 1.44, "HSE06, relaxed": 1.46}, {"member": "cell 3, site 120 (GaZn3)", "note": "Its own metals are GaZn2.", "r²SCAN": 1.34, "HSE06": 1.46, "DD-PBE0": 1.52, "HISS": 1.7, "HSE06, relaxed": 1.45}, {"member": "cell 4, site 108 (InGa2Zn)", "note": "Its own metals are InGaZn.", "HSE06": 0.95, "HSE06, relaxed": 0.99}, {"member": "cell 4, site 70 (GaZn2)", "HSE06": 0.72, "HISS": 0.68}, {"member": "cell 5, site 106 (GaZn3)", "note": "Its own metals are GaZn2.", "r²SCAN": 1.54, "HSE06": 1.6, "DD-PBE0": 1.6, "HISS": 1.61, "HSE06, relaxed": 1.6}, {"member": "cell 5, site 132 (InGaZn2)", "note": "Its own metals are InZn2. It starts from a lower form than the first search's, into which it settled.", "r²SCAN": 0.82, "HSE06": 0.82, "DD-PBE0": 0.81, "HISS": 0.74, "HSE06, relaxed": 0.83}, {"member": "cell 6, site 73 (Ga2Zn2)", "note": "Its own metals are GaZn2.", "r²SCAN": 1.98, "HSE06": 2.16, "DD-PBE0": 2.19, "HISS": 2.33, "HSE06, relaxed": 2.16}, {"member": "cell 6, site 96 (In3Zn)", "note": "Its own metals are In3.", "r²SCAN": 1.7, "HSE06": 1.71, "DD-PBE0": 1.72, "HISS": 1.73, "HSE06, relaxed": 1.71}, {"member": "cell 7, site 73 (Zn4)", "note": "Its own metals are Zn3.", "r²SCAN": 2.03, "HSE06": 2.14, "DD-PBE0": 2.18, "HISS": 2.31, "HSE06, relaxed": 2.13}, {"member": "cell 7, site 91 (Zn4)", "note": "Its own metals are Zn3.", "r²SCAN": 1.63, "HSE06": 1.68, "DD-PBE0": 1.72, "HISS": 1.87, "HSE06, relaxed": 1.69}, {"member": "cell 8, site 103 (Ga2Zn)", "note": "Its own metals are Ga2.", "r²SCAN": 1.83, "HSE06": 1.88, "DD-PBE0": 1.9, "HISS": 2.01, "HSE06, relaxed": 1.88}, {"member": "cell 8, site 132 (GaZn3)", "note": "Its own metals are Zn3.", "r²SCAN": 1.66, "HSE06": 1.75, "DD-PBE0": 1.79, "HISS": 1.98, "HSE06, relaxed": 1.75}]}]}